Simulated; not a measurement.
{"formula": "NpOSe", "space_group": "P4/nmm", "property": "Mössbauer parameters", "of": {"nucleus": "237Np"}, "method": {"name": "r²SCAN", "program": "dft", "known_error": "In our tests its isomer shifts missed 6 measured ones by 6 mm/s on average, of a range of 92."}, "notes": ["The parameters are for atoms at rest. They are calculated with harder PAW data than usual. Velocities are for the γ ray of 59.54 keV. The coupling is eQVzz, for the ground level's tabulated quadrupole moment Q of +3886 mb (Stone, IAEA, INDC(NDS)-0833, 2021).", "The isomer shift is against NpAl₂, from the density at the nucleus by a straight line that is fitted to the measured shifts of 6 sites. So few sites, of which only one is in a metal, make the known error itself unsure. The one of Np(VI) was missed by 16 mm/s when it was left out of the fit. We haven't compared this nucleus's calculated couplings with measured ones.", "Spin–orbit coupling is left out, which can move the gradients at and beside Np. In our tests it moved some heavy elements' by next to nothing, and Bi's in Bi₂Se₃ by over half.", "The gradients are those of the magnetic state, whose order, uneven filling of the orbitals or slight distortion can give a site a gradient or an asymmetry that the structure's symmetry forbids.", "The remaining notes are on the crystal's structure and ground state.", "A partly filled 5f shell has several states in r²SCAN, and a calculation can end in one that is up to 0.1 eV per atom above the lowest, with another gap and another ranking of the magnetic orders.", "The ground state's moments on neptunium are the spins alone, without the orbital moments that spin–orbit coupling brings. The real moments on neptunium, and their order, may be quite different, or they may vanish.", "r²SCAN puts the filled 5f levels of neptunium too high and the empty ones too low, which can close a gap, and then makes its magnetic order unreliable.", "Without a U, r²SCAN can turn an insulating oxide or halide with moments into a metal.", "r²SCAN can give a metal moments that are too large, or that the real one lacks, and can choose the wrong order."], "caution": "The crystal's structure or ground state is in some doubt; see the notes after the results.", "structure": {"origin_choice": 2, "cell": {"a": 3.887, "c": 7.033}, "sites": [["Np", "2c", 0.25, 0.25, 0.1836], ["O", "2a", 0.75, 0.25, 0], ["Se", "2c", 0.25, 0.25, 0.6341]], "relaxed_in": "r²SCAN", "starting_structure": "a measured one from the Crystallography Open Database"}, "values": {"sites": {"Np": {"isomer_shift_mm_per_s": 1, "quadrupole_coupling_mm_per_s": null}}}, "ground_state": {"method": "r²SCAN", "program": "dft", "energy_above_hull_meV_per_atom": 0, "magnetic_order": "ferromagnetic", "kind_of_order_is_decided_in_this_method": false}, "notes_on_the_results": {"notes": ["At Np the calculation gives a quadrupole coupling eQVzz of +5.57 mm/s, from Vzz = +2.85 along c and η = 0.77, with Vzz in 10²¹ V/m².", "No quadrupole coupling is given as a value, since the f shell may be partly filled, and this calculation can't be relied on for which of its orbitals are filled.", "No hyperfine field is given, since at Np it usually comes mostly from the 5f electrons' orbital moment, which needs spin–orbit coupling.", "The remaining notes are on the crystal's structure and ground state.", "The magnetic order is undecided, since the lowest states are too close to rank with confidence.", "A distortion to a lower symmetry strains the crystal by up to 0.3% and shifts atoms by up to 0.02 Å, which is averaged out in the structure that is given."]}, "run_times": {"this_property": ["r²SCAN single point with electric field gradients, 2 runs (6 atoms, spin-polarised, 800 eV cutoff): 95 s (1,728 k-points) and 3.7 min (3,600 k-points) on 16 vCPUs (AMD EPYC)."]}}